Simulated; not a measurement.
{"step": "Si3H8* → SiH3SiH2SiH2* + H*", "covered_by": "Si*, 25 in the cell, or 15.8 a nm²", "face": "PtSi(011)", "about": "Part of a network of reactions for the thermal atomic layer deposition of PtSi on itself. The slab was cut from the crystal at rev-vdW-DF2's lattice (a = 5.657, b = 3.626, c = 5.967 Å), and is 8.2 Å thick, with its lowest 50% of atoms held and Si outermost. In rev-vdW-DF2 it had the lowest surface energy of 37 endings of 9 low-index faces that aren't polar, each in its smallest cell, at chemical potentials midway between those of the film's equilibria with its two neighbouring solids. In rev-vdW-DF2's tests of this slab with Cl, CO and an adatom, a finer k-mesh than the energies' moved an energy of adsorption by up to 0.02 eV (1.4%), and more held layers by 0.11 eV (9.7%), where the percentages are of those energies' mean size.", "method": "Plane-wave PAW DFT in our DFT code. rev-vdW-DF2 made the structures and vibrations, from starts that learned potentials proposed, and r²SCAN+rVV10, optB88-vdW and RPBE are single points on those structures. optB88-vdW is close kin to rev-vdW-DF2, so their agreement shows little. RPBE has no dispersion, so it binds large fragments too weakly, to the slab and to each other. A star marks what is adsorbed. Energies are electronic, with no zero-point energy unless they say so. PET-MAD ran with D3 dispersion. The slab is Pt48Si48, with its lowest 48 atoms held, in a cell of 1.58 nm² by 30 Å, with a dipole correction. Its k-mesh is 2×2 shifted for structures and 2×2 shifted for energies, which are extrapolated from a Gaussian smearing of 0.2 eV. Each energy had a search for lower electronic states. rev-vdW-DF2's also tested for a magnet, and the other methods have spin only where it found one. In a bond or a structure the slab's atoms are marked (s) and the layer's (l), and z is from the slab's highest atom under the layer alone. Atoms count as bonded within 1.22 times the sum of their covalent radii plus 0.1 Å, and hollows of different stacking aren't told apart. Wavenumbers are with the slab held still, so by the reduced mass the stretch of a bond to one of its atoms is too low, by up to about half where that atom is much the lighter. The layer is held still too, so the stretch of a heavy atom's bond to one of its light atoms can be several times too low. The layer serves as the surface. Its atoms stay near their places in the lowest arrangement found in which all touch the slab, and none of the slab's moves by over about 1.8 Å. Each energy is taken against that layer alone. Whatever the equation names is added to the whole layer. Whether such a layer would form, or last at a process's temperature, isn't tested here. Each reactant and product is at its lowest found, in a cell of its own with the whole layer. But Si3H8* was sought by landing the free molecule, so a lower form may lie behind a barrier. A path may pass through such a form, and the values still count from the given one.", "the_layer_alone_in_rev-vdW-DF2": {"copies_by_their_bonds": {"Si to 1 Pt and 1 Si": 13, "Si to 1 Si": 7, "Si to 1 Pt and 2 Si": 2, "Si to 2 Pt and 1 Si": 2, "no bond to the slab": 1}, "contacts_of_bonding_length_between_copies": {"Si–Si": 39}, "it_rebuilds_the_face": "It moves atoms of the slab by up to about 0.8 Å."}, "search": "The learned potential PET-MAD began 18 scans and 40 guesses with the bonds half made, and refined the lowest. DFT tried 3 of its lowest paths, and a lower one may exist. Moves between sites are taken to be faster than the step.", "known_errors": ["Against 15 barriers of small molecules on Ru, Rh, Ir and NiAl, derived from measurements (three are those of functionals that match molecular beams, one of them RPBE), the mean absolute error was 0.41 eV (46% of the mean size) in rev-vdW-DF2, 0.50 (55%) in r²SCAN+rVV10, 0.35 (39%) in optB88-vdW and 0.16 (18%) in RPBE. On average rev-vdW-DF2 put the 7 from the gas 0.56 eV (77%) too low, the 5 splittings on the surface 0.29 eV (31%) too low and the 3 recombinations 0.28 eV (22%) too high. In rev-vdW-DF2, 29 differences between them of over 0.2 eV (0.87 on average) were 58% off, and 86% had the right sign. So rev-vdW-DF2 missed our pass mark (0.2 eV and 25%, with differences under 50% off and 85% right in sign). RPBE met it. Trends between faces are barely tested. No measured case had a halogen, a precursor or a large ligand, or was on Mo or a silicide.", "That check is of clean faces. Among spectators only two values were checked, water's binding among O on Ru and CO's barrier to burning among O on Rh (with 0.44 of a layer, against the measured 0.5), and the mean absolute error was 0.18 eV (20% of the mean size) in rev-vdW-DF2, 0.33 (37%) in r²SCAN+rVV10, 0.18 (21%) in optB88-vdW and 0.27 (30%) in RPBE. These are too few for a pass.", "A lower arrangement may exist. A fragment that is no step's reactant has seldom had such a start.", "Of 161 random states and tops on covered faces, a search twice as long from another seed found one lower by over 0.1 eV for 29 (18%), by 1.12 eV at most, and only a higher one for 25. It found one for 1 of the 2 that had none.", "In 14 random cases with no spin in the narrower cells, VASP's r²SCAN+rVV10 gave the saddles' heights over their two ends within 0.008 eV of this program's on average (1.0% of their mean size), and 0.04 eV at worst."], "outcome": "The top is a saddle that was converged on DFT's forces, with a negative curvature along its mode. DFT relaxations from its two sides gave the structures before and after it. Those could stop at 0.05 eV/Å, so either may be a shelf and no true minimum.", "top_above_the_reactants_eV": {"covered": {"rev-vdW-DF2": 0.71, "r²SCAN+rVV10": 0.72, "optB88-vdW": 0.78, "RPBE": 0.74, "range": "0.07 eV, 9% of their mean size (0.07 eV without RPBE)"}, "clean": {"rev-vdW-DF2": 0.29, "r²SCAN+rVV10": 0.18, "optB88-vdW": 0.37, "RPBE": 0.42}}, "top_above_the_free_molecule_eV": {"covered": {"rev-vdW-DF2": 0.15, "r²SCAN+rVV10": 0.18, "optB88-vdW": 0.12, "RPBE": 1.06, "range": "0.94 eV, 249% of their mean size (0.06 eV without RPBE)", "signs": "agree"}, "clean": {"rev-vdW-DF2": -0.2, "r²SCAN+rVV10": -0.33, "optB88-vdW": -0.22, "RPBE": 0.72}}, "top_above_the_products_eV": {"covered": {"rev-vdW-DF2": 2.07, "r²SCAN+rVV10": 2.04, "optB88-vdW": 2.37, "RPBE": 1.93, "range": "0.44 eV, 21% of their mean size (0.33 eV without RPBE)"}, "clean": {"rev-vdW-DF2": 1.66, "r²SCAN+rVV10": 1.86, "optB88-vdW": 1.69, "RPBE": 1.78}}, "reaction_energy_eV": {"covered": {"rev-vdW-DF2": -1.36, "r²SCAN+rVV10": -1.32, "optB88-vdW": -1.59, "RPBE": -1.19, "range": "0.40 eV, 29% of their mean size (0.27 eV without RPBE)", "signs": "agree"}, "clean": {"rev-vdW-DF2": -1.37, "r²SCAN+rVV10": -1.68, "optB88-vdW": -1.32, "RPBE": -1.36}}, "rise_of_the_top_from_the_clean_face_eV": {"rev-vdW-DF2": 0.35, "r²SCAN+rVV10": 0.51, "optB88-vdW": 0.34, "RPBE": 0.34, "range": "0.17 eV, 44% of their mean size (0.17 eV without RPBE)", "signs": "agree"}, "rates": {"about": "By transition-state theory, at kT/h over the highest in free energy of the top and the two sides, with no tunnelling, diffusion or count of equivalent paths. Where two fragments meet, a constant is per site, and is to be multiplied by both coverages. The adsorbate's atoms vibrate harmonically on a rigid slab, with imaginary modes and those under 50 cm⁻¹ raised to that, which understates the entropy of what is loosely bound. They leave out the layer's own vibrations and the entropy of its arrangements.", "°C": [200, 300, 400], "forward": {"rev-vdW-DF2_zero_point_change_to_the_top_eV": -0.05, "rev-vdW-DF2_prefactor_over_the_top_at_300_°C_per_s": "3.6e+11", "log10_rate_constant_per_s": {"rev-vdW-DF2": [4.5, 5.7, 6.6], "r²SCAN+rVV10": [4.4, 5.6, 6.5], "optB88-vdW": [3.7, 5.1, 6.1], "RPBE": [4.2, 5.5, 6.4], "range": [0.8, 0.6, 0.5], "range_without_RPBE": [0.8, 0.6, 0.5]}}, "backward": {"rev-vdW-DF2_zero_point_change_to_the_top_eV": -0.05, "rev-vdW-DF2_prefactor_over_the_top_at_300_°C_per_s": "1.7e+12", "log10_rate_constant_per_s": {"rev-vdW-DF2": [-9.4, -5.6, -2.9], "r²SCAN+rVV10": [-9.0, -5.3, -2.7], "optB88-vdW": [-12.5, -8.2, -5.1], "RPBE": [-7.9, -4.3, -1.9], "range": [4.6, 3.9, 3.2], "range_without_RPBE": [3.5, 2.9, 2.4]}}, "from_the_gas": {"about": "Of an ideal gas that is trapped at every collision, and then either leaves or takes this step, on 15 sites a nm².", "collisions_per_site_and_s_at_10_Pa": [8400.0, 7600.0, 7000.0], "log10_chance_per_collision": {"rev-vdW-DF2": [-6.5, -6.1, -5.8], "r²SCAN+rVV10": [-6.8, -6.4, -6.0], "optB88-vdW": [-6.1, -5.8, -5.5], "RPBE": [-16.1, -14.1, -12.6], "range": [10.0, 8.3, 7.1], "range_without_RPBE": [0.7, 0.6, 0.5]}}}, "in_rev-vdW-DF2": {"apart": {"Si3H8*": "no bond to the slab", "H*": "H to 1 Si", "SiH3SiH2SiH2*": "Si to 1 Si"}, "along_the_path": {"before": {"eV_against_the_top_on_the_structures_mesh": -0.67, "parting_Si8–H9_Å": 1.5, "bonded": "no bond to the slab"}, "top": {"eV_against_the_top_on_the_structures_mesh": 0.0, "parting_Si8–H9_Å": 1.66, "bonded": "Si to 1 Si; H to 1 Si"}, "after": {"eV_against_the_top_on_the_structures_mesh": -1.19, "parting_Si8–H9_Å": 2.78, "bonded": "Si to 1 Si; H to 1 Si"}}, "at_the_top": {"bonds_to_the_slab_Å": {"Si8–Si(l)": [2.8], "H9–Si(l)": [1.72]}, "own_bonds_Å": {"Si1–H2": 1.49, "Si1–H3": 1.5, "Si1–H4": 1.5, "Si1–Si5": 2.35, "Si5–H6": 1.5, "Si5–H7": 1.5, "Si5–Si8": 2.35, "Si8–H9": 1.66, "Si8–H10": 1.5, "Si8–H11": 1.51}, "bader_charge_e": -0.24, "bader_charges_e": {"Si1": 1.94, "Si5": 1.3, "Si8": 1.65}, "work_function_eV": {"the_layer_alone": 4.58, "with_it": 4.5}, "wavenumbers_cm-1": "220i 31 39 44 77 116 143 192 298 344 371 423 453 478 503 575 623 670 695 789 841 882 898 910 981 1440 2028 2071 2118 2121 2132 2142 2149", "structure_Å": "Si1 0.00 0.00 5.36; H2 1.42 -0.46 5.33; H3 -0.38 0.49 4.00; H4 -0.11 1.15 6.32; Si5 -1.46 -1.71 6.04; H6 -2.79 -1.08 6.32; H7 -0.95 -2.31 7.31; Si8 -1.89 -3.42 4.48; H9 -2.56 -2.49 3.28; H10 -1.03 -4.64 4.62; H11 -3.27 -3.97 4.79; Si(l) 0.04 -2.76 2.57; Si(l) -3.17 -1.84 1.81"}}, "notes": ["Si3H8* is taken as it lands from the gas, with no full bond from its Si to the slab. A form with one may be much lower, and may be the one in which it lands on another face.", "In RPBE the reactant lies above the free molecule at this structure, so barriers and rates from that state mean little there."], "doubts": ["Some of these results are doubtful; see the notes after them."], "notes_on_the_results": {"doubts": ["H* moves distant atoms of the slab or the layer by up to 0.87 Å, so its energy may include a change of the face itself.", "In rev-vdW-DF2 1 of 5 starts of H* didn't stay as they were. The lowest of those moved an atom of the surface by 1.7 Å, 0.22 eV below the given state, which may be short-lived.", "SiH3SiH2SiH2* moves distant atoms of the slab or the layer by up to 0.83 Å, so its energy may include a change of the face itself."]}, "run_times": ["a search for a fragment's layers with the learned potential PET-MAD (124 atoms): 2,722 s on 16 vCPUs (AMD EPYC).", "anneals by molecular dynamics, and relaxations with a learned potential, and not DFT (121 atoms): 119 s on one shared H100.", "relaxations with a learned potential, and not DFT (121 atoms): 1 s on one shared H100.", "rev-vdW-DF2 relaxation of a slab in our DFT code, 5 runs (121 atoms): 138 to 232 s each on 16 vCPUs (AMD EPYC, Intel Xeon).", "rev-vdW-DF2 single point on a slab in our DFT code, with a search for lower electronic states, 4 runs (121 to 132 atoms): 53 to 506 s each on 16 vCPUs (AMD EPYC, Intel Xeon).", "a search for a fragment's poses with the learned potential PET-MAD (132 atoms): 710 s on 16 vCPUs (AMD EPYC).", "a search for a step's saddles with the learned potential PET-MAD (132 atoms): 1,396 s on 16 vCPUs (AMD EPYC).", "rev-vdW-DF2 search for a saddle and its ends in our DFT code, with the learned potential PET-MAD choosing the steps (132 atoms): 1,381 s on 16 vCPUs (AMD EPYC).", "r²SCAN+rVV10 single point on a slab in our DFT code, with a search for lower electronic states, 2 runs (121 to 132 atoms): 264 to 326 s each on 16 vCPUs (AMD EPYC, Intel Xeon).", "optB88-vdW single point on a slab in our DFT code, with a search for lower electronic states, 2 runs (121 to 132 atoms): 70 to 74 s each on 16 vCPUs (Intel Xeon).", "RPBE single point on a slab in our DFT code, with a search for lower electronic states, 2 runs (121 to 132 atoms): 65 to 122 s each on 16 vCPUs (AMD EPYC, Intel Xeon).", "rev-vdW-DF2 force constants of an adsorbate by finite differences in our DFT code, 2 runs (132 atoms): 860 to 876 s each on 16 vCPUs (AMD EPYC)."]}